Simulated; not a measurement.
{"formula": "Ca4AsPO", "space_group": "I4mm", "property": "lattice thermal conductivity", "of": {"temperature_K": 600}, "method": {"name": "the phonons' Boltzmann equation with three-phonon, four-phonon and isotope scattering, and wave-like tunnelling between branches, on forces from r²SCAN", "program": "The DFT code, phono3py 4.13 and FourPhonon 1.3, with our own scripts for the force constants", "known_error": "In our tests near 300 K, some in PBEsol, crystals that were too anharmonic for this method or had imaginary modes came out at 0.3 to 4 times the measured value."}, "notes": ["As and P are ordered here on sites with like surroundings, over which a real sample may mix them at random. The conductivity is the ordered model's. Scattering by disorder is left out, so the disordered alloy's may be several times lower, above all where it mixes unlike masses.", "An element's sites are numbered in the order in which the structure lists them.", "Wavevectors q are in the reciprocal axes of the conventional cell.", "The remaining notes are on the crystal's structure and ground state.", "The gap in r²SCAN is typically 20 to 30% too narrow, by our tests."], "caution": "Some of these results are doubtful; see the notes after them.", "structure": {"cell": {"a": 4.508, "c": 15.245}, "sites": [["Ca", "2a", 0, 0, 0], ["Ca", "2a", 0, 0, 0.3455], ["Ca", "4b", 0, 0.5, 0.1679], ["As", "2a", 0, 0, 0.8071], ["P", "2a", 0, 0, 0.5342], ["O", "2a", 0, 0, 0.164]], "relaxed_in": "r²SCAN", "starting_structure": "a calculated one from the Alexandria database"}, "values": {"conductivity_W_per_m_K": null}, "ground_state": {"method": "r²SCAN", "program": "dft", "energy_above_hull_meV_per_atom": 1, "magnetic_order": "none"}, "notes_on_the_results": {"notes": ["The conductivity isn't settled, since at 600 K the calculated widths of its phonons are on average 17.7% of their frequencies, counting none as over 100%, and we trust this perturbation theory only up to 8%. Without four-phonon scattering, whose calculated rates are unsure once they are so high, the mean width would be 8.0%. The fitted force constants give no imaginary phonon.", "The solution itself came to 1.11 W/(m K), as a mean over directions. That and the figures below may be far off, and count as no values. In our tests, crystals that were too anharmonic mostly came out at 0.4 to 0.9 times their measured conductivities, but CuI at 4 times. The force constants were fitted to the forces in 148 randomly displaced supercells, with Born charges found by perturbation theory with r²SCAN.", "By direction, the solution came to 1.19 W/(m K) in the plane of a and b, and 0.94 along c.", "The heat capacity is 1.83 MJ/(m³ K). In displacements as large as classical thermal motion's, the cubic forces are 22% of the harmonic ones. The strongest bonds set that figure, which says little of a loosely held atom. Over all the modes, most of which carry little heat, the phonons' widths are on average 17.7% of their frequencies, and would be 8.0% without four-phonon scattering. Four-phonon collisions make 33% of the scattering of those that carry the heat.", "Half of the heat is carried by phonons below 56 cm⁻¹, and nine tenths below 334, in a spectrum that reaches 501 and whose widest gap runs from 395 to 444. Half is carried by free paths of over 7.7 nm, in modes that hold 0.61% of the heat capacity. Half is carried by phonons that are faster than 3.4 km/s, and half by those that live longer than 2.2 ps. These medians follow whichever modes still carry the heat, so more scattering can raise them.", "By frequency, in steps of 50 cm⁻¹ from zero, the shares of the heat are 44, 22, 5, 5, 3, 5, 8 and 4%, with 4% above 400. By branch, counted from the lowest at each wavevector, the first 6 carry 21, 27, 17, 1, 1 and 1%, and the other 15 together 31%.", "These are the 8 modes with the largest shares of the heat on this mesh of 1,690 wavevectors, each with its number of equivalent wavevectors, its frequency, speed and lifetime, and their joint share: branch 3 at q = (1/13, 0, 0), ×4, 38 cm⁻¹, 6.5 km/s, 6.1 ps, 4.6%; branch 2 at q = (1/13, 0, 0), ×4, 22 cm⁻¹, 3.8 km/s, 15 ps, 3.8%; branch 3 at q = (1/13, 0, 1/5), ×8, 45 cm⁻¹, 6.2 km/s, 3.5 ps, 3.7%; branch 1 at q = (1/13, 0, 1/5), ×8, 27 cm⁻¹, 3.6 km/s, 8.4 ps, 3.1%; branch 2 at q = (0, 0, 1/5), ×2, 16 cm⁻¹, 3.7 km/s, 35 ps, 2.9%; branch 1 at q = (0, 0, 1/5), ×2, 16 cm⁻¹, 3.7 km/s, 35 ps, 2.9%; branch 1 at q = (1/13, 0, 0), ×4, 21 cm⁻¹, 3.6 km/s, 10 ps, 2.4%; branch 2 at q = (1/13, 1/13, 1/5), ×8, 38 cm⁻¹, 4.0 km/s, 5.9 ps, 2.4%. The modes nearest Γ also stand for the longer waves that the mesh misses, so their shares, and those of the lowest frequencies, depend on the mesh. The four-phonon rates are sampled at random, so the lifetime and share of a mode that is scattered mostly that way can be far off.", "It would be 48% higher without four-phonon scattering, the same with one isotope of each element, and the same by relaxation times, which treat every collision as resisting the flow. Tunnelling between modes gives 34% of it, or 0.38 W/(m K), which is left out of the shares of the heat above. Our own correction for the longest sound waves, which phono3py's mesh samples poorly, gives 9% of the conductivity. In grains of 100 nm, whose walls scatter every phonon, it is 1.00 W/(m K), or 90% as much. That includes 0.38 W/(m K) of tunnelling, which was calculated again with the walls' scattering added to the modes' widths. Of the heat in those grains, tunnelling aside, half is carried below 67 cm⁻¹ and nine tenths below 344, and the lowest three branches carry 60%. With tunnelling, the conductivity within such a grain is 1.09 W/(m K) along a, 1.09 along b and 0.82 along c. Tunnelling isn't calculated again for the mean values without four-phonon scattering and with one isotope of each element, but is held at 0.38 W/(m K).", "By the fitted force constants, the lowest optical mode at Γ is 104 cm⁻¹, moving the atoms mostly perpendicular to c, with 69% of its kinetic energy on Ca (49% on Ca1 and 15% on Ca2) and 29% on As; and the lowest mode of the waves that double the cell, at q = (1/2, 1/2, 0), is 51 cm⁻¹, with 96% of its kinetic energy on Ca (46% on Ca1 and 26% on Ca2). A mode can be low because its atoms are heavy, so these shares needn't show which atom is held most loosely.", "At 600 K its phonons are strongly damped. Heat then also shifts their frequencies, which is left out, and can change the value by a third or more.", "A separate calculation of its harmonic spectrum, by frozen waves, found no imaginary mode at its own wavevectors."]}, "run_times": {"this_property": ["Drawing of randomly displaced supercells: 1 s on 4 vCPUs (AMD EPYC).", "r²SCAN single point, 138 runs: from 10 s (21 atoms, 12 k-points) to 30 s (35 atoms, 2×2×2 k-mesh) on 4 vCPUs (AMD EPYC), summing to 43 min.", "r²SCAN single point, 14 runs: from 10 s (35 atoms, 12 k-points) to 21 s (35 atoms, 3×3×3 k-mesh) on 16 vCPUs (AMD EPYC), summing to 2.9 min.", "r²SCAN DFPT permittivity and Born charges with their ground state (7 atoms, 100 k-points, 600-point k-mesh for the density and further k-points of its own for the field's response): 80 s on 4 vCPUs (AMD EPYC).", "phono3py and FourPhonon, phonon Boltzmann transport with three-phonon scattering and randomly sampled four-phonon processes, after a fit of force constants to given forces (7 atoms, 1,690 three-phonon q-points): 4.4 min on 16 vCPUs (Intel Xeon).", "Together these used 4.9 vCPU-hours."]}}